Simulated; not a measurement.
{"material": "amorphous SiO₂/largely crystalline HfO₂ with an oxide layer of 75% Th and 25% Mo", "family": "dipole layers between amorphous silica and largely crystalline hafnia", "design": {"dopant": "Mo", "codopant": "Th", "share": 75}, "added_cations_1e14_per_cm2": {"Mo": 1.81, "Th": 5.44}, "method": "Learned potentials made this structure. NEP89 quenched the two films, and PET-MAD relaxed them, and then, with every mass set to 25 u, melted the middle of the stack at 5000 K, held it at 3200 K for 4.5 ps, cooled it to 1400 K in 9 ps and then to 100 K, and relaxed it. r²SCAN at 500 eV (PAW, Γ point, dipole correction) then relaxed it for up to 12 steps, towards 0.12 eV/Å. Atoms tagged 0 stayed where the potentials put them, and those tagged 2 moved as one body. The undoped stacks' and crystalline oxides' values were calculated beforehand in the DFT code, with the same PAW files. A threshold shift is the vacuum step of a blank, which is the same stack with a layer of HfO₂, less this stack's.", "check_against_measurements": "This method missed its check: for six elements, differences between mean shifts were 0.32 V off, where 0.25 was allowed and predicting no change gives 0.44. That supports a large change's direction, and not its size. The other quantities are unchecked. No measured shift was compared for Mo. No measured shift was compared for Th.", "limits": "There is no silicon channel, gate metal or fixed charge, and the layer was put at the interface by hand. The potentials have no explicit long-range electrostatics. PET-MAD's energies favour large dipoles more than r²SCAN's do, so it probably exaggerates differences between layers. The slab's free faces can set its gap. The melt's height is fixed by an assumed volume for each oxide, which the added thickness mostly repeats.", "note": "This is one small glass. Its step scatters from glass to glass by 0.6 to 1.2 V, depending on the layer, so only the mean of many is a prediction. A state's shares are as the DFT code divides it among the atoms, and another division would give other shares.", "zero_of_the_shifts": "The blank only adds HfO₂ to HfO₂, which should shift nothing, yet its vacuum step lies 0.26 ± 0.05 V from that of the stack with no layer, for an unknown cause. So the zero of these shifts is unsure by about that much, and those from the blank were mostly more negative than the measured ones.", "threshold_shift_of_all_cells_V": {"mean": -0.302, "standard_error": 0.068, "cells": 125, "mean_from_the_stack_with_no_layer": -0.033}, "r2SCAN": {"vacuum_step_hafnia_less_silica_eV": -1.119, "slab_gap_eV": 3.139, "highest_filled_state_shares": {"O": 0.92, "Si": 0.0, "Hf": 0.03, "Mo": 0.0, "Th": 0.05}, "lowest_empty_state_shares": {"O": 0.39, "Si": 0.01, "Hf": 0.03, "Mo": 0.55, "Th": 0.02}, "threshold_shift_V": -0.4, "largest_force_left_eV_per_angstrom": 0.113, "dopants": {"Mo": {"effective_coordination_number": 4.29, "oxygen_bond_angstrom": 1.795, "share_of_its_oxygens_on_Si": 0.22, "share_of_its_oxygens_on_Hf": 0.33}, "Th": {"effective_coordination_number": 5.33, "oxygen_bond_angstrom": 2.328, "share_of_its_oxygens_on_Si": 0.26, "share_of_its_oxygens_on_Hf": 0.71}}, "Si_O_Si_bridges": 42, "oxygens_on_one_Si": 12, "O_O_bonds": 0}, "structure_from_the_learned_potentials": {"cell_angstrom": [10.5, 10.5, 30.0], "elements": "O Si O Si O O O Si O O Si Si O O Si Si O Si O Si O O O O O O Si O O Si Si O Si O O O O O O O O O Si O Si Si Si Si O O O O O O O O Si Si O O O O Si Si O O Si O O O O Si O O Hf O Hf O O O O O O O Hf Hf O Hf O O O O O O O O O O O Hf O Hf O O O Hf Hf O Hf O Hf O O O O Hf O O O O O Hf Hf Hf O Hf O Hf O O O O O Hf Hf O Hf Hf Hf O Hf O Hf O O O O Mo O Th O O O O Th O O O O O O Th O Mo Th Th Th O O O", "tags": "10011010111001110001011000111001110010000001100101111000100010110011111012112111111111122212211122222221211122212221212122211111222121122221112211111111111111111111111111", "positions_angstrom": [[6.743, 2.389, 11.733], [8.084, 5.656, 6.591], [2.458, 1.23, 7.787], [0.874, 1.292, 14.581], [3.862, 5.759, 9.838], [4.621, 7.228, 5.496], [2.557, 3.242, 9.765], [8.967, 0.831, 7.175], [6.525, 4.911, 10.585], [5.93, 7.785, 10.237], [3.227, 4.442, 10.608], [7.81, 8.662, 6.792], [7.625, 8.585, 8.426], [4.342, 8.426, 12.584], [0.751, 5.737, 11.638], [6.578, 9.15, 9.577], [8.011, 5.58, 8.219], [2.859, 3.557, 5.758], [8.404, 7.239, 6.264], [3.8, 5.777, 15.742], [5.014, 1.647, 7.234], [4.689, 6.662, 14.709], [6.283, 6.63, 12.573], [6.356, 9.006, 6.16], [0.539, 3.223, 7.956], [4.599, 8.04, 7.959], [5.942, 3.397, 10.769], [9.995, 5.044, 10.767], [1.938, 3.108, 16.943], [5.016, 5.669, 5.91], [3.93, 6.607, 8.386], [7.011, 10.184, 10.801], [1.199, 7.388, 9.201], [2.102, 4.804, 11.704], [9.648, 1.973, 6.227], [4.716, 5.544, 7.488], [1.524, 0.624, 10.288], [10.43, 6.488, 8.943], [6.643, 5.344, 5.826], [5.637, 10.237, 8.749], [2.336, 6.854, 8.143], [2.965, 3.714, 7.369], [6.07, 1.26, 8.381], [5.81, 9.603, 16.704], [6.672, 6.512, 11.012], [10.417, 3.417, 6.437], [4.815, 8.59, 6.43], [9.648, 10.192, 12.545], [9.85, 0.458, 8.47], [9.956, 9.837, 10.985], [8.49, 0.795, 12.62], [1.14, 2.815, 14.078], [1.401, 7.073, 10.808], [3.967, 4.629, 5.163], [7.546, 1.38, 7.734], [0.984, 8.976, 9.035], [6.992, 0.792, 12.04], [3.644, 0.997, 6.645], [3.87, 9.921, 6.215], [9.304, 4.615, 6.206], [4.458, 3.709, 11.445], [1.226, 3.705, 5.454], [9.093, 5.869, 9.568], [5.324, 7.588, 13.522], [8.76, 9.914, 6.388], [3.258, 1.998, 5.398], [0.299, 10.337, 9.647], [8.209, 6.792, 10.576], [5.859, 2.498, 9.427], [10.154, 6.545, 15.77], [9.303, 8.86, 13.375], [2.073, 2.758, 8.322], [8.166, 5.78, 19.253], [3.192, 9.11, 23.015], [8.46, 3.703, 18.79], [9.742, 4.676, 17.518], [1.44, 7.995, 23.301], [0.258, 7.399, 18.686], [6.346, 8.09, 19.002], [9.893, 3.88, 20.261], [1.725, 8.532, 13.198], [1.416, 7.735, 21.152], [4.695, 2.575, 21.094], [4.565, 4.991, 16.954], [1.915, 1.083, 17.211], [3.392, 6.879, 20.626], [7.416, 5.779, 16.288], [10.191, 0.082, 24.403], [8.439, 4.18, 24.83], [4.938, 4.179, 24.837], [3.231, 9.964, 17.415], [8.442, 1.374, 24.778], [1.443, 9.434, 24.827], [5.045, 7.882, 21.277], [2.356, 5.294, 19.9], [1.322, 0.077, 20.778], [10.19, 9.11, 23.014], [8.439, 9.432, 24.829], [4.94, 6.623, 24.78], [3.192, 5.33, 24.406], [10.187, 1.333, 22.819], [3.192, 0.079, 24.406], [1.437, 6.624, 24.772], [8.626, 7.63, 21.104], [1.436, 1.375, 24.776], [10.183, 1.727, 20.655], [0.195, 9.146, 20.029], [6.717, 0.455, 18.843], [6.691, 0.08, 24.406], [3.193, 3.86, 23.015], [8.439, 2.744, 23.304], [6.034, 3.757, 14.546], [6.686, 3.861, 23.016], [3.192, 1.333, 22.824], [4.941, 9.431, 24.833], [3.042, 1.165, 20.766], [6.685, 6.584, 22.824], [5.921, 0.45, 13.185], [6.688, 9.112, 23.014], [3.384, 8.091, 19.045], [10.19, 6.582, 22.819], [8.439, 7.995, 23.303], [6.689, 5.329, 24.408], [1.93, 8.344, 17.392], [6.487, 3.21, 19.29], [0.248, 7.863, 14.263], [8.651, 8.606, 17.335], [8.975, 6.68, 17.374], [1.443, 4.182, 24.829], [3.192, 6.583, 22.822], [4.944, 1.374, 24.782], [8.261, 2.269, 21.151], [8.442, 6.621, 24.773], [5.025, 9.498, 18.643], [6.741, 6.934, 20.491], [10.191, 3.858, 23.014], [4.94, 7.993, 23.305], [1.442, 2.744, 23.302], [10.191, 5.33, 24.402], [1.496, 2.57, 21.212], [6.415, 1.573, 20.505], [5.052, 5.639, 20.098], [4.939, 2.743, 23.306], [6.689, 1.335, 22.822], [3.029, 1.841, 18.874], [9.226, 10.391, 20.116], [6.275, 8.653, 14.324], [6.138, 10.362, 15.109], [0.037, 1.214, 15.994], [4.111, 4.005, 18.907], [2.594, 6.655, 16.43], [5.008, 1.232, 15.428], [9.646, 2.004, 18.662], [2.378, 0.935, 15.186], [8.704, 0.217, 17.586], [3.021, 4.654, 14.828], [8.911, 3.98, 14.678], [0.714, 10.032, 18.249], [4.717, 0.072, 20.354], [7.742, 0.473, 15.382], [0.952, 8.909, 15.824], [3.784, 2.594, 13.995], [0.442, 0.402, 13.286], [7.42, 4.123, 15.565], [10.468, 5.89, 20.546], [0.718, 4.434, 15.639], [2.693, 9.744, 11.808], [0.362, 6.062, 13.17], [3.281, 1.19, 12.544], [7.596, 2.954, 16.915]]}, "structure_after_r2SCAN": {"cell_angstrom": [10.5, 10.5, 30.0], "elements": "O Si O Si O O O Si O O Si Si O O Si Si O Si O Si O O O O O O Si O O Si Si O Si O O O O O O O O O Si O Si Si Si Si O O O O O O O O Si Si O O O O Si Si O O Si O O O O Si O O Hf O Hf O O O O O O O Hf Hf O Hf O O O O O O O O O O O Hf O Hf O O O Hf Hf O Hf O Hf O O O O Hf O O O O O Hf Hf Hf O Hf O Hf O O O O O Hf Hf O Hf Hf Hf O Hf O Hf O O O O Mo O Th O O O O Th O O O O O O Th O Mo Th Th Th O O O", "tags": "10011010111001110001011000111001110010000001100101111000100010110011111012112111111111122212211122222221211122212221212122211111222121122221112211111111111111111111111111", "positions_angstrom": [[6.882, 2.477, 11.626], [8.084, 5.656, 6.591], [2.458, 1.23, 7.787], [0.946, 1.325, 14.404], [3.882, 5.777, 9.837], [4.621, 7.228, 5.496], [2.609, 3.238, 9.744], [8.967, 0.831, 7.175], [6.555, 4.949, 10.49], [5.966, 7.815, 10.22], [3.264, 4.442, 10.59], [7.81, 8.662, 6.792], [7.625, 8.585, 8.426], [4.352, 8.474, 12.467], [0.766, 5.687, 11.582], [6.608, 9.176, 9.573], [8.011, 5.58, 8.219], [2.859, 3.557, 5.758], [8.404, 7.239, 6.264], [3.799, 5.794, 15.57], [5.014, 1.647, 7.234], [4.667, 6.814, 14.65], [6.256, 6.609, 12.521], [6.356, 9.006, 6.16], [0.539, 3.223, 7.956], [4.599, 8.04, 7.959], [5.991, 3.441, 10.709], [9.998, 4.996, 10.722], [2.09, 3.083, 16.718], [5.016, 5.669, 5.91], [3.93, 6.607, 8.386], [7.073, 10.239, 10.746], [1.197, 7.388, 9.194], [2.118, 4.767, 11.664], [9.648, 1.973, 6.227], [4.716, 5.544, 7.488], [1.473, 0.695, 10.229], [10.43, 6.488, 8.943], [6.643, 5.344, 5.826], [5.637, 10.237, 8.749], [2.336, 6.854, 8.143], [2.965, 3.714, 7.369], [6.07, 1.26, 8.381], [5.915, 9.592, 16.506], [6.696, 6.528, 10.974], [10.417, 3.417, 6.437], [4.815, 8.59, 6.43], [9.68, 10.216, 12.467], [9.85, 0.458, 8.47], [9.939, 9.796, 10.923], [8.566, 0.864, 12.527], [1.222, 2.844, 13.923], [1.414, 7.021, 10.772], [3.967, 4.629, 5.163], [7.546, 1.38, 7.734], [0.984, 8.976, 9.035], [7.071, 0.882, 11.953], [3.644, 0.997, 6.645], [3.87, 9.921, 6.215], [9.304, 4.615, 6.206], [4.519, 3.739, 11.408], [1.226, 3.705, 5.454], [9.099, 5.857, 9.564], [5.329, 7.648, 13.415], [8.76, 9.914, 6.388], [3.258, 1.998, 5.398], [0.29, 10.338, 9.626], [8.248, 6.803, 10.579], [5.837, 2.51, 9.397], [10.162, 6.553, 15.628], [9.305, 8.927, 13.34], [2.073, 2.758, 8.322], [8.174, 5.702, 19.054], [3.236, 9.082, 22.728], [8.468, 3.654, 18.589], [9.803, 4.678, 17.361], [1.484, 7.968, 23.013], [0.301, 7.355, 18.477], [6.38, 7.985, 18.71], [9.957, 3.815, 20.005], [1.69, 8.503, 13.001], [1.472, 7.697, 20.876], [4.71, 2.513, 20.822], [4.588, 5.002, 16.751], [1.984, 1.03, 17.005], [3.468, 6.842, 20.353], [7.436, 5.765, 16.063], [10.234, 0.055, 24.116], [8.483, 4.153, 24.542], [4.982, 4.152, 24.55], [3.27, 9.916, 17.197], [8.486, 1.347, 24.491], [1.486, 9.407, 24.54], [5.092, 7.87, 20.99], [2.38, 5.265, 19.638], [1.322, -0.002, 20.532], [10.233, 9.082, 22.727], [8.483, 9.404, 24.542], [4.983, 6.595, 24.492], [3.235, 5.302, 24.118], [10.231, 1.305, 22.532], [3.236, 0.052, 24.119], [1.481, 6.596, 24.485], [8.688, 7.671, 20.806], [1.48, 1.348, 24.489], [10.229, 1.695, 20.377], [0.114, 9.085, 19.824], [6.751, 0.389, 18.616], [6.734, 0.053, 24.118], [3.236, 3.833, 22.727], [8.482, 2.717, 23.016], [6.107, 3.746, 14.323], [6.73, 3.834, 22.729], [3.236, 1.306, 22.536], [4.984, 9.403, 24.546], [3.056, 1.052, 20.516], [6.728, 6.556, 22.536], [5.955, 0.586, 13.06], [6.731, 9.084, 22.726], [3.465, 7.995, 18.74], [10.234, 6.555, 22.532], [8.482, 7.968, 23.016], [6.732, 5.302, 24.12], [1.923, 8.298, 17.224], [6.482, 3.137, 19.014], [0.264, 7.866, 14.122], [8.754, 8.584, 17.224], [8.952, 6.652, 17.19], [1.487, 4.154, 24.542], [3.235, 6.556, 22.535], [4.987, 1.346, 24.494], [8.284, 2.279, 20.849], [8.485, 6.594, 24.486], [5.081, 9.436, 18.393], [6.795, 6.888, 20.224], [10.235, 3.831, 22.727], [4.984, 7.966, 23.017], [1.486, 2.717, 23.015], [10.235, 5.302, 24.115], [1.56, 2.521, 20.929], [6.438, 1.516, 20.245], [5.083, 5.588, 19.873], [4.983, 2.715, 23.019], [6.732, 1.308, 22.534], [3.075, 1.758, 18.642], [9.219, 10.413, 19.866], [6.335, 8.726, 14.117], [6.181, 10.415, 14.936], [0.1, 1.221, 15.799], [4.133, 3.926, 18.67], [2.495, 6.541, 16.254], [5.046, 1.258, 15.349], [9.69, 1.978, 18.388], [2.436, 0.896, 14.969], [8.744, 0.211, 17.326], [3.09, 4.704, 14.581], [8.992, 4.004, 14.46], [0.741, 9.99, 18.042], [4.746, 0.001, 20.111], [7.801, 0.514, 15.168], [1.046, 8.908, 15.621], [3.858, 2.61, 13.887], [0.514, 0.43, 13.117], [7.495, 4.113, 15.339], [10.614, 5.795, 20.26], [0.789, 4.473, 15.494], [2.7, 9.822, 11.735], [0.376, 6.021, 13.106], [3.383, 1.247, 12.364], [7.674, 2.943, 16.69]]}, "run_times": ["melt and quench of 2 cells with the learned potential PET-MAD, 64 runs (170 atoms): 2,316 to 6,025 s each on 4 vCPUs (AMD EPYC, Intel Xeon).", "r²SCAN relaxation, 127 runs (170 atoms): 137 to 1,621 s each on 16 vCPUs (AMD EPYC, Intel Xeon).", "HSE06 single point, 4 runs (170 atoms): 528 to 2,302 s each on 16 vCPUs (AMD EPYC, Intel Xeon)."]}